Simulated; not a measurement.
{"formula": "SrLa2SnO6", "space_group": "R3", "property": "orbital make-up of the electronic states", "method": {"name": "r²SCAN, with Löwdin's projections of the states", "program": "our DFT code", "known_error": "In our tests on 61 crystals, our DFT code and VASP agreed within 0.05 eV on a centre and 1 point on a share nine times in ten, but another choice of orbitals often changes a share by 10 to 60% of itself, and typically moves a centre by 0.1 eV, or by 0.3 for an early metal's d and 0.7 for a metal's p."}, "notes": ["Our DFT code projects the states on free atoms' orbitals, made orthogonal by Löwdin's method, and our own script averages over energy, so counts and shares are approximate.", "A shell's centre is the mean energy of the middle 80% of its filled states, over all its element's atoms, and its marks are the means around their 10% and 90% points. Its count includes its share of the bonds, so a formally empty shell has one too.", "What a shell has below the lowest energy that is counted, as in the 2s bands of N, O and F, is left out, so its count can be short.", "Energies are from the valence-band top, and states are counted down to −12 eV, or −17 for Sn 5s. A shell may have gaps between its marks, so its centre is a mean and needn't be a level. Weight in a distant band can pull a mark far out, and the centre too.", "The shares of the highest filled and the lowest empty state are means over any states that are degenerate with them. Those within 0.3 eV can differ, since a flatter band nearby can outweigh that state.", "The empty d shell of Sr is projected on for the shares, and not for the counts.", "The d shells of Sr and La are wide enough to take in part of the neighbours' states, so their weight in the filled states can be too high.", "The f shell of La is empty in the free atom, so its count is mixed in from other states, and its weight in the filled states depends much on the projection.", "r²SCAN puts the empty f levels of La too low, so their share of the lowest empty states can be too high.", "These states are calculated without spin–orbit coupling, which would split Sn 5p.", "The remaining notes are on the crystal's structure and ground state.", "The gap in r²SCAN is typically 20 to 30% too narrow, by our tests."], "caution": "Some of these results are doubtful; see the notes after them.", "structure": {"cell": {"a": 6.012, "c": 15.074}, "sites": [["Sr", "3a", 0, 0, 0], ["La", "3a", 0, 0, 0.23], ["La", "3a", 0, 0, 0.7304], ["Sn", "3a", 0, 0, 0.5096], ["O", "9b", 0.0113, 0.7377, 0.6], ["O", "9b", 0.0568, 0.3443, 0.1094]], "relaxed_in": "r²SCAN", "starting_structure": "a calculated one from the Alexandria database"}, "values": {"filled_shells": {"La 5d": {"electrons_per_atom": 1.2, "centre_eV": -1.82, "lower_mark_eV": -3.3, "upper_mark_eV": -0.7}, "La 4f": {"electrons_per_atom": 0.2, "centre_eV": -1.04, "lower_mark_eV": -2.8, "upper_mark_eV": -0.2}, "Sn 5s": {"electrons_per_atom": 0.7, "centre_eV": -5.44, "lower_mark_eV": -7.4, "upper_mark_eV": -5.2}, "Sn 5p": {"electrons_per_atom": 0.9, "centre_eV": -3.02, "lower_mark_eV": -3.3, "upper_mark_eV": -2.3}, "O 2p": {"electrons_per_atom": 5.0, "centre_eV": -1.31, "lower_mark_eV": -3.3, "upper_mark_eV": -0.3}}, "shares_within_0.3_eV_of_the_valence_band_top_percent": {"O 2p": 91, "La 5d": 2, "La 4f": 2, "Sr 4d": 1, "the rest": 4}, "shares_within_0.3_eV_of_the_conduction_band_bottom_percent": {"Sn 5s": 15, "O 2p": 14, "La 5d": 10, "La 4f": 6, "Sn 5p": 1, "Sr 4d": 1, "the rest": 54}, "shares_of_the_highest_filled_state_percent": {"O 2p": 92, "La 4f": 2, "La 5d": 1, "Sr 4d": 1, "the rest": 4}, "shares_of_the_lowest_empty_state_percent": {"Sn 5s": 13, "O 2p": 12, "La 5d": 7, "La 4f": 4, "Sn 5p": 1, "the rest": 63}}, "ground_state": {"method": "r²SCAN", "program": "our DFT code", "energy_above_hull_meV_per_atom": 75, "magnetic_order": "none"}, "notes_on_the_results": {"notes": ["The rest of the states lies in shells that aren't named, such as most elements' outer s, or in no orbital, as between the atoms. At the conduction-band bottom it is so large that the named shells are a poor description. Most metals' empty p shells aren't projected on, so their neighbours' counts and shares take in part of that weight."]}, "run_times": {"this_property": ["Our DFT code, r²SCAN single point with density of states, 2 runs (10 atoms, 5×5×5 k-mesh, 11×11×11 k-mesh for the density of states): 19 to 22 s each on 16 vCPUs (AMD EPYC).", "Of these, the runs added for the analysis of the shells (methods run: r²SCAN) used 5.1 vCPU-minutes.", "Of these, the runs added for the analysis of the band edges (methods run: r²SCAN) used 5.9 vCPU-minutes.", "A calculation may also rest on runs that weren't added for it."]}}